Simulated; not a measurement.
{"formula": "Cr2Rh6Ir", "space_group": "C2/m", "property": "Bader charges", "method": {"name": "r²SCAN, with Bader's analysis of the density", "program": "our DFT code", "known_error": "In our tests on over 100 crystals, our DFT code's and VASP's mean charges of an element differed by 0.01 e in the median, and by about 0.3 e at most, in perchlorates, where our DFT code's match a calculation with all the electrons."}, "notes": ["Sites are numbered by element in the order of the structure's list, and are given only where an element's atoms differ by 0.05 e or more.", "A Bader charge is not an oxidation state: in a salt it's usually smaller, and in an alloy it also counts how the atoms share the space.", "Our own script averages the atoms' charges, and gives any maximum of the density on a bond between two like atoms of a non-metal or metalloid to those atoms.", "Electrons between the atoms, as in an electride, count as an atom's unless the density has a maximum there.", "The values leave out spin–orbit coupling.", "The remaining notes are on the crystal's structure and ground state.", "r²SCAN puts the magnetic metals Cr, Fe and Co too low in energy beside many of their compounds, so one that has been made can seem unstable, most of all where that element is among its competing phases.", "r²SCAN can give a metal moments that are too large, or that the real one lacks, and can choose the wrong order."], "caution": "The crystal's structure or ground state is in some doubt; see the notes after the results.", "values": {"mean_charges_e": {"Cr": 1.0, "Rh": -0.25, "Ir": -0.53}, "charges_of_unlike_sites_e": {"Rh1": -0.34, "Rh2": -0.24, "Rh3": -0.16}, "mean_basin_volumes_Å3": {"Cr": 9.6, "Rh": 14.6, "Ir": 16.3}}, "structure": {"cell": {"a": 11.433, "b": 3.771, "c": 6.03, "beta": 108.53}, "sites": [["Cr", "4i", 0.4431, 0, 0.6754], ["Rh", "4i", 0.1092, 0, 0.6642], ["Rh", "4i", 0.2204, 0, 0.3339], ["Rh", "4i", 0.3351, 0, 0.9995], ["Ir", "2a", 0, 0, 0]], "relaxed_in": "r²SCAN", "starting_structure": "a calculated one from the Alexandria database"}, "ground_state": {"method": "r²SCAN", "program": "our DFT code", "energy_above_hull_meV_per_atom": 46, "magnetic_order": "ferromagnetic", "kind_of_order_is_decided_in_this_method": false}, "notes_on_the_results": {"notes": ["The remaining notes are on the crystal's structure and ground state.", "The magnetic order is undecided, since the lowest states are too close to rank with confidence."]}, "run_times": {"this_property": ["Our DFT code, r²SCAN single point with Bader charges (9 atoms, 864 k-points, spin-polarised): 69 s on 16 vCPUs (AMD EPYC)."]}}